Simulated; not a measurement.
{"material": "amorphous Si₂₄Ta₁₉Al₆Te₅₁ oxide", "family": "optical oxide films and glasses", "design": {"base": "Te", "second": "Ta", "second_percent": 19, "third": "Si", "third_percent": 24, "fourth": "Al", "fourth_percent": 6}, "nominal_atomic_percent": {"Al": 1.96, "O": 67.37, "Si": 7.83, "Ta": 6.2, "Te": 16.64}, "method": "One cell of this glass, which learned potentials quenched from the melt and DFT then relaxed. One cell's values scatter about the glass's. Springs kept the hot anions from pairing. So fast a quench leaves more disorder than a real glass has, and the composition may really crystallise or unmix. VASP then calculated the cells in r²SCAN+rVV10 at one k-point, without spin. A cell counts as relaxed if no force is over 0.15 eV/Å. A learned potential proposes how the ions follow a strain or a field, and directions in which it slides are pinned. That can leave one cell's modulus a fifth too high. The moduli are Voigt's averages, an upper bound. Neighbours are counted within 1.32 times the cation's usual distance to its three nearest anions, and their means are over the cations. The mean bond length averages each kind of bond's median. The formation energy is from the elements' crystals and molecules, whose runs had their own cutoff and k-meshes, with no correction. The electrons' responses are plain r²SCAN's. The spectrum is of independent electrons on a finer mesh, with the empty bands raised by HSE06's shift. Tauc's line is fitted where α is 30,000 to 200,000 per cm, and no gap is given where it ends well below the cells' lowest transitions. The index is at 633 nm, from ε∞ in a finite field, with that spectrum's dispersion.", "check_against_measurements": {"summary": "Against measurements on dense films and bulk glasses of oxides and oxynitrides, this method's mean error, and its root-mean-square error in a change, were: density 1% low and 5% (45 cases); Young's modulus 18% low and 21% (29 cases); index 1% high and 3% (34 cases); dielectric constant κ 3% low and 37% (76 cases); Tauc gap 13% low and 23% (31 cases, and 1 with no value). Over amorphous materials of all sorts, they were 1% high and 2% for 50 bond lengths, and 1% high and 13% for 53 coordination numbers. No formation energy or thermal conductivity was compared.", "properties": {"density": {"bar": "met", "least_change_taken_as_resolved": "12%"}, "Young's modulus": {"bar": "missed, with an error in a change of 21% (23% among films), against a bar of 11% and 64% for predicting no change", "least_change_taken_as_resolved": "26%"}, "refractive index": {"bar": "missed, with an error in a change of 4.1% among films, against a bar of 3.5% and 19% for predicting no change", "least_change_taken_as_resolved": "7%"}, "dielectric constant κ": {"bar": "missed, with an error in a change of 37% (45% among films), against a bar of 15% and 90% for predicting no change", "least_change_taken_as_resolved": "57%"}, "Tauc gap": {"bar": "missed, with an error in a change of 23%, against a bar of 9% and 39% for predicting no change", "least_change_taken_as_resolved": "26%"}, "mean bond length": {"bar": "missed, with an error in a change of 2.7% among films, against a bar of 2% and 22% for predicting no change", "least_change_taken_as_resolved": "4%"}, "mean coordination number": {"bar": "missed, with an error in a change of 13% (15% among films), against a bar of 10% and 69% for predicting no change", "least_change_taken_as_resolved": "17%"}}}, "atoms_in_the_cell": {"Al": 2, "O": 68, "Si": 8, "Ta": 6, "Te": 17}, "density_g_per_cm3": 5.116, "youngs_modulus_gpa": 54.089, "mean_coordination": 4.121, "mean_bond_length_angstrom": 1.857, "formation_energy_ev_per_atom": -2.032, "static_dielectric_constant": 13.996, "refractive_index": 1.968, "tauc_gap_ev": 3.787, "bulk_modulus_gpa": 37.074, "shear_modulus_gpa": 21.518, "electronic_dielectric_constant": 3.699, "hse06_gap_between_levels_at_gamma_ev": 3.798, "failures": [], "structure_from_the_learned_potential": {"cubic_cell_side_angstrom": 11.348, "positions_angstrom": {"Al": [[10.07, 10.722, 4.457], [10.701, 6.528, 8.318]], "O": [[8.73, 5.098, 6.005], [2.669, 7.453, 10.682], [9.963, 9.31, 0.185], [6.332, 10.418, 3.677], [6.919, 1.259, 2.192], [4.232, 1.55, 9.577], [7.35, 8.267, 2.832], [7.492, 7.578, 8.177], [4.296, 2.04, 6.428], [10.206, 4.534, 2.215], [8.671, 2.026, 6.666], [2.46, 10.379, 10.673], [6.53, 1.181, 8.107], [6.59, 3.441, 6.011], [10.706, 1.073, 4.261], [7.867, 3.318, 8.821], [2.184, 3.771, 1.806], [0.731, 7.499, 8.841], [7.469, 9.973, 7.149], [8.615, 3.219, 4.146], [5.079, 10.429, 9.212], [2.211, 6.212, 5.078], [8.622, 6.257, 3.682], [11.094, 7.092, 3.519], [10.41, 10.492, 6.3], [4.614, 1.017, 3.383], [9.08, 11.006, 2.911], [3.851, 8.606, 1.127], [11.264, 4.978, 7.758], [6.107, 5.852, 4.936], [2.026, 1.871, 0.069], [9.83, 6.086, 9.831], [0.995, 9.156, 1.761], [7.02, 1.268, 4.774], [2.772, 5.95, 8.464], [1.39, 0.848, 5.868], [9.958, 7.525, 7.058], [8.738, 9.438, 4.814], [11.284, 0.156, 10.731], [3.232, 8.633, 8.674], [2.301, 3.506, 7.678], [4.101, 7.905, 6.076], [0.165, 9.778, 4.133], [0.182, 4.128, 11.243], [4.292, 5.048, 6.514], [2.891, 11.281, 7.725], [11.22, 6.874, 0.669], [9.671, 9.555, 8.865], [2.97, 10.072, 3.974], [1.767, 1.105, 3.119], [0.534, 10.795, 8.379], [8.734, 0.641, 0.343], [5.478, 7.882, 10.245], [5.106, 10.451, 0.365], [5.073, 10.675, 6.291], [0.206, 2.323, 8.999], [2.2, 6.53, 2.123], [7.588, 10.052, 10.369], [6.157, 3.182, 10.876], [4.578, 4.138, 8.85], [8.623, 6.502, 1.052], [6.481, 8.387, 5.36], [3.706, 4.777, 3.652], [8.95, 0.861, 9.041], [1.105, 3.12, 4.62], [8.628, 4.002, 11.251], [6.849, 5.536, 9.944], [4.484, 7.37, 3.36]], "Si": [[2.314, 7.349, 9.073], [7.231, 9.185, 4.18], [0.882, 1.531, 4.457], [8.008, 1.821, 8.154], [7.78, 2.541, 5.397], [7.418, 4.044, 10.202], [3.426, 4.668, 7.779], [6.184, 0.65, 3.545]], "Ta": [[9.186, 9.235, 7.065], [9.504, 10.824, 10.277], [10.026, 5.338, 0.229], [4.664, 0.764, 7.517], [3.928, 9.145, 10.523], [4.166, 6.377, 5.028]], "Te": [[7.324, 7.448, 10.013], [6.199, 0.002, 10.488], [1.418, 10.49, 6.739], [8.851, 1.311, 2.092], [0.409, 3.229, 7.396], [4.011, 6.804, 1.632], [3.203, 11.247, 2.617], [1.195, 8.331, 3.555], [1.532, 0.591, 9.718], [0.763, 2.782, 1.115], [6.92, 5.249, 6.518], [9.798, 4.834, 4.152], [9.16, 7.676, 2.455], [0.404, 8.569, 0.034], [5.661, 8.992, 6.989], [1.837, 4.903, 3.54], [4.288, 3.19, 10.454]]}}, "structure_relaxed_by_dft": {"cubic_cell_side_angstrom": 11.447, "positions_angstrom": {"Al": [[10.209, 10.861, 4.476], [10.777, 6.565, 8.435]], "O": [[8.714, 5.214, 5.981], [2.651, 7.536, 10.833], [10.042, 9.4, 0.138], [6.436, 10.524, 3.687], [7.066, 1.254, 2.222], [4.28, 1.522, 9.592], [7.404, 8.359, 2.862], [7.134, 7.396, 8.189], [4.364, 2.097, 6.532], [10.235, 4.64, 2.236], [8.775, 2.154, 6.76], [2.495, 10.514, 10.7], [6.643, 1.242, 8.173], [6.657, 3.453, 5.862], [10.928, 1.093, 4.246], [7.968, 3.384, 8.925], [2.146, 3.784, 1.809], [0.74, 7.479, 8.973], [7.595, 9.917, 7.313], [8.794, 3.26, 4.189], [5.174, 10.483, 9.299], [2.173, 6.261, 5.098], [8.64, 6.302, 3.655], [11.125, 7.194, 3.611], [10.469, 10.688, 6.298], [4.792, 1.076, 3.56], [9.238, 11.133, 2.928], [3.782, 8.719, 1.168], [11.304, 5.009, 7.848], [6.075, 5.948, 5.015], [2.008, 1.987, 11.342], [9.87, 6.097, 9.924], [0.857, 9.205, 1.784], [7.307, 1.223, 4.8], [2.846, 5.972, 8.652], [1.437, 0.917, 5.972], [10.008, 7.623, 7.228], [8.824, 9.553, 4.839], [11.415, 0.115, 10.685], [3.254, 8.662, 8.809], [2.259, 3.575, 7.758], [4.136, 7.987, 6.106], [0.185, 9.862, 4.185], [0.123, 4.187, 11.351], [4.224, 5.116, 6.564], [3.094, 11.265, 7.681], [11.218, 6.949, 0.667], [9.819, 9.741, 8.885], [3.101, 10.388, 4.597], [1.961, 1.083, 3.244], [0.702, 10.827, 8.316], [8.914, 0.667, 0.364], [5.45, 7.891, 10.454], [5.16, 10.482, 0.356], [5.353, 10.864, 6.337], [0.188, 2.328, 9.015], [2.129, 6.614, 2.149], [7.688, 10.153, 10.461], [6.197, 3.1, 10.884], [4.595, 4.09, 8.867], [8.6, 6.572, 1.006], [6.537, 8.513, 5.395], [3.68, 4.85, 3.649], [9.033, 0.906, 9.134], [1.229, 3.164, 4.63], [8.653, 4.037, 11.392], [6.788, 5.507, 10.144], [4.404, 7.47, 3.398]], "Si": [[2.33, 7.378, 9.215], [7.32, 9.283, 4.217], [0.993, 1.568, 4.513], [8.118, 1.893, 8.247], [7.935, 2.575, 5.421], [7.451, 4.036, 10.323], [3.419, 4.703, 7.862], [6.37, 0.672, 3.605]], "Ta": [[9.359, 9.378, 7.072], [9.578, 10.93, 10.337], [10.05, 5.382, 0.236], [4.8, 0.798, 7.582], [3.922, 9.227, 10.645], [4.121, 6.453, 5.082]], "Te": [[7.226, 7.4, 10.026], [6.255, 11.385, 10.595], [1.645, 10.598, 6.677], [8.995, 1.324, 2.097], [0.38, 3.279, 7.451], [3.929, 6.917, 1.667], [3.392, 11.275, 3.045], [1.118, 8.377, 3.557], [1.538, 0.556, 9.688], [0.778, 2.799, 1.027], [6.909, 5.228, 6.521], [9.86, 4.929, 4.16], [9.148, 7.705, 2.422], [0.348, 8.628, 0.041], [5.737, 9.109, 7.024], [1.816, 4.917, 3.558], [4.333, 3.154, 10.471]]}}, "run_times": ["melt and quench on the learned potential PET-MAD-S 1.6 (with VASP's single points, to correct its pressure), 6 runs (98 to 102 atoms): 6,123 to 10,176 s each on 4 vCPUs (AMD EPYC).", "r²SCAN+rVV10 relaxation in VASP, 6 runs (98 to 102 atoms): 331 to 1,507 s each on 16 vCPUs (AMD EPYC, Intel Xeon).", "r²SCAN response to a field in VASP, 4 runs (98 to 101 atoms): 1,233 to 1,684 s each on 16 vCPUs (AMD EPYC, Intel Xeon).", "r²SCAN+rVV10 force constants in VASP, 4 runs (98 to 101 atoms): 408 to 590 s each on 16 vCPUs (AMD EPYC, Intel Xeon).", "r²SCAN+rVV10 elastic constants in VASP, 6 runs (98 to 102 atoms): 682 to 1,332 s each on 16 vCPUs (AMD EPYC, Intel Xeon).", "HSE06 levels in VASP, 4 runs (98 to 101 atoms): 145 to 277 s each on 16 vCPUs (AMD EPYC, Intel Xeon).", "r²SCAN optical spectrum in VASP, 4 runs (98 to 101 atoms): 392 to 757 s each on 16 vCPUs (AMD EPYC, Intel Xeon)."]}